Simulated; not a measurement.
{"formula": "LuVO4", "space_group": "I4_1/amd", "property": "point defect", "of": {"defect": "V vacancy"}, "method": {"name": "HSE06 supercell at one k-point, with the atoms held where r²SCAN left them after a search in PBEsol, and corrected for its size", "program": "VASP 6.6.1, with our DFT code for the band gap and the permittivities, and pydefect 0.10.1 for the correction", "known_error": "This sort of defect wasn't checked systematically, but donors' levels deeper than 0.1 eV were 0.3 eV from measured ones on average, and anion vacancies' 0.5 eV."}, "notes": ["Charges from +3 to −5 were calculated, in a supercell of 72 atoms whose images lie 9.9 Å apart. There, at one mean-value k-point, away from Γ, VASP relaxed 63 defect structures with PBEsol, and then, with r²SCAN, the best at each charge that the defect held. A relaxation stops, often at its first step in the second functional, once it is predicted to gain under 4 meV more in the first or 8 meV in the second, and that gain is counted. One that runs out of steps may have up to 50 meV left. The size correction (after Kumagai and Oba) uses a static permittivity of 9.4 to 16.0 by axis.", "Only the nearest neighbours are listed, so longer bonds may be left out.", "In such a compound of V, HSE06's gap may be too wide as well as too narrow, and the levels' depths err with it.", "The remaining notes are on the crystal's structure and ground state.", "In our tests on thirteen oxides of pentavalent V, the gap in r²SCAN was from 13% narrower than the measured one to 30% wider, and more often wider."], "caution": "Some of these results are doubtful; see the notes after them.", "structure": {"origin_choice": 2, "cell": {"a": 7.016, "c": 6.215}, "sites": [["Lu", "4a", 0, 0.75, 0.125], ["V", "4b", 0, 0.25, 0.375], ["O", "16h", 0, 0.0631, 0.1996]], "relaxed_in": "r²SCAN", "starting_structure": "a measured one from the Crystallography Open Database"}, "values": {"host_band_gap_eV": 4.48, "stable_charges": [2, 1, -1, -3, -5], "further_charges_may_be_stable": true, "transition_levels": [{"charges": "+2/+1", "above_valence_band_eV": 1.58, "below_conduction_band_eV": 2.9}, {"charges": "+1/-1", "above_valence_band_eV": 3.23, "below_conduction_band_eV": 1.25}, {"charges": "-1/-3", "above_valence_band_eV": 3.97, "below_conduction_band_eV": 0.5}, {"charges": "-3/-5", "above_valence_band_eV": 4.2, "below_conduction_band_eV": 0.28}]}, "ground_state": {"method": "r²SCAN", "program": "our DFT code", "energy_above_hull_meV_per_atom": 0, "magnetic_order": "none"}, "notes_on_the_results": {"notes": ["VASP then ran HSE06 on nine of the defect's structures and on the perfect cell, with the atoms held. Those are the states that were stable in r²SCAN or might become so, and the hybrid hasn't tested any other charge. The valence-band top is the perfect cell's highest level, moved by r²SCAN's step from its k-point to the true top, and the gap of 4.5 eV is HSE06's by our DFT code.", "As the Fermi level rises through the gap, the defect's charge goes from +2 to +1, then −1, then −3, then −5. (+2/+1) lies 1.58 eV above the valence-band top and 2.90 eV below the conduction-band bottom. (+1/−1) lies 3.23 eV above the valence-band top and 1.25 eV below the conduction-band bottom. It takes more than one electron at once (negative U), and there the charge 0 lies 0.25 eV higher. (−1/−3) lies 3.97 eV above the valence-band top and 0.50 eV below the conduction-band bottom. It takes more than one electron at once, but there the charge −2 lies 0.07 eV higher, so near that a negative U isn't shown. (−3/−5) lies 4.20 eV above the valence-band top and 0.28 eV below the conduction-band bottom. It takes more than one electron at once (negative U), and there the charge −4 lies 0.34 eV higher.", "Counting from the valence-band top, the study from r²SCAN's energies, in the same gap, has (+3/+2) at 0.18 eV; (+2/+1) at 1.76 eV; (+1/−1) at 2.99 eV; (−1/−2) at 3.72 eV; (−2/−3) at 3.83 eV; (−3/−4) at 3.97 eV; (−4/−5) at 4.01 eV.", "At a charge of −5, its 4 nearest O (at first 1.71 Å away) move about 0.15 Å outwards. At a charge of −3, its 4 nearest O (at first 1.71 Å away) move by up to 0.1 Å outwards and 0.2 Å inwards, and two O have formed a bond of 1.50 Å. At a charge of −1, one O atom nearby moves 1.9 Å, into the empty site, and then has 2 O at 1.44 to 1.50 Å. At a charge of +1, one O atom nearby moves 1.6 Å, into the empty site, and then has 2 O at 1.43 to 1.48 Å, while one other O atom moves 1.6 Å, and 4 atoms have between them formed 3 O–O bonds of 1.43 to 1.48 Å. At a charge of +2, with one unpaired electron and 97% of the atoms' spin on four O, one O atom nearby moves 2.0 Å, into the empty site, and then has 2 O at 1.30 to 1.59 Å, while one other O atom moves 1.7 Å, and 4 atoms have between them formed 2 O–O bonds of 1.30 Å.", "At a charge of −2, HSE06 leaves a force of 1.3 eV/Å, net of any in the perfect cell, on an atom of a localised state that misses being stable by 0.07 eV, so that state might gain up to some tenths of an eV by relaxing.", "At a charge of −3 or above, the vacancy's holes can bond the anions around it in many ways. So further starting structures brought those anions together, or moved one towards the empty site. The most promising new structures, if any, were also relaxed in r²SCAN, and count where it finds them clearly lower. A still lower one isn't ruled out. That near the conduction-band bottom, and at so high a charge, (−3/−5) may not lie in the gap at all, given the error of the correction for the cell's size. At a charge of −5 the correction for the cell's size is 4.8 eV. It takes the charge as a point, and hasn't been tested here at so high a charge, so what rests on that state is less sure than usual.", "The study in r²SCAN has these doubts, which the hybrid hasn't tested. With the Fermi level at the conduction-band bottom, Lu on V's site and a distant vacancy of Lu together cost 2.5 eV less, so there this vacancy may turn into such a pair."]}, "run_times": {"this_property": ["Our DFT code, r²SCAN single point (12 atoms, 4×4×4 k-mesh): 7 s on 4 vCPUs (AMD EPYC).", "Our DFT code, HSE06 single point (12 atoms, 32 k-points): 12 s on 16 vCPUs (AMD EPYC).", "Our DFT code, r²SCAN single point with band energies (12 atoms, 5×5×5 k-mesh, bands at 4 k-points): 6 s on 4 vCPUs (AMD EPYC).", "Our DFT code, r²SCAN DFPT Γ-point phonons, permittivity and Born charges with their ground state (12 atoms, 4×4×4 k-mesh, further k-points of its own for the field's response): 11 s on 16 vCPUs (AMD EPYC).", "pydefect, finite-size charge corrections, 82 runs: 2 to 4 s each on 4 vCPUs, summing to 3.3 min.", "Its runs, timed or not, include those on the perfect crystal, and the semilocal search for the defect's structures."]}}